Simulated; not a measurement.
{"formula": "KAl2Br7", "space_group": "P2_1/c", "property": "band gap under pressure", "method": {"name": "r²SCAN+rVV10, from cells of slightly less and more volume with the shape and atoms relaxed, at 0 K", "program": "dft", "known_error": "In our tests of r²SCAN on nine mostly stiff crystals without moments, the gap's dE/d ln V was on average 1.0 eV from the measured one and its dE/dP 7 meV per GPa, though a soft crystal's error per GPa can be many times that."}, "notes": ["The remaining notes are on the crystal's structure and ground state.", "The gap of a halide in r²SCAN+rVV10 is typically 25 to 35% too narrow, by our tests."], "caution": "Some of these results are doubtful; see the notes after them.", "values": {"gap_slope_with_pressure_meV_per_GPa": -23.5, "gap_slope_with_log_volume_eV": 0.24, "least_direct_gap_slope_with_log_volume_eV": 0.24, "hydrostatic_bulk_modulus_GPa": 10.4}, "structure": {"cell": {"a": 10.467, "b": 10.592, "c": 14.295, "beta": 123.27}, "sites": [["K", "4e", 0.1076, 0.1097, 0.3768], ["Al", "4e", 0.172, 0.7135, 0.4562], ["Al", "4e", 0.3951, 0.2083, 0.7938], ["Br", "4e", 0.0337, 0.0811, 0.1225], ["Br", "4e", 0.158, 0.6267, 0.0588], ["Br", "4e", 0.2138, 0.7114, 0.8257], ["Br", "4e", 0.2054, 0.0992, 0.7937], ["Br", "4e", 0.3764, 0.2194, 0.6276], ["Br", "4e", 0.38, 0.5769, 0.5873], ["Br", "4e", 0.4371, 0.1023, 0.3812]], "relaxed_in": "r²SCAN+rVV10", "starting_structure": "a measured one from the Crystallography Open Database"}, "ground_state": {"method": "r²SCAN+rVV10", "program": "dft", "energy_above_hull_meV_per_atom": 11, "band_gap_eV": 4.77, "magnetic_order": "none"}, "notes_on_the_results": {"notes": ["With 2% less and more volume (steps of 0.02 in ln V), and the shape and atoms relaxed, the pressure changes by +0.22 and −0.19 GPa, which is a bulk modulus of 10.4 GPa. Each 1% of volume changes a by 0.38%, b by 0.42% and c by 0.28%, and the angles too.", "The r²SCAN+rVV10 gap changes by −4 meV when squeezed and by +5 meV when stretched, so dE/d ln V is 0.24 eV and dE/dP is −23.5 meV per GPa.", "The gap stays direct, so the least direct gap has nearly the same slope.", "A slope of under 1 eV in the volume is within the method's error, so even its sign is unsure."]}, "run_times": {"this_property": ["r²SCAN+rVV10 relaxation in a fixed cell, 9 runs (40 atoms, 36 k-points): from 24 s (1 step) to 80 s (6 steps) on 16 vCPUs (AMD EPYC), summing to 8.2 min.", "r²SCAN+rVV10 single point with band energies, 3 runs (40 atoms, bands at 32 k-points): from 22 s to 47 s (both of those: 12 k-points) on 16 vCPUs (AMD EPYC), summing to 97 s.", "Together these used 2.6 vCPU-hours."]}}